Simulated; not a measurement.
{"formula": "ScPO4", "space_group": "I4_1/amd", "property": "point defect", "of": {"defect": "O vacancy"}, "method": {"name": "DD-RSH-CAM supercell at one k-point, with the atoms held where r²SCAN left them after a search in PBEsol, and corrected for its size", "program": "VASP 6.6.1, with our DFT code for the band gap and the permittivities, and pydefect 0.10.1 for the correction", "known_error": "Seven anion vacancies' levels were 0.2 eV from measured ones on average."}, "notes": ["Charges from +2 to −2 were calculated, in a supercell of 96 atoms whose images lie 11.0 Å apart. There, at one mean-value k-point, away from Γ, VASP relaxed nine defect structures with PBEsol, and then, with r²SCAN, the best at each charge that the defect held. A relaxation stops, often at its first step in the second functional, once it is predicted to gain under 4 meV more in the first or 8 meV in the second, and that gain is counted. One that runs out of steps may have up to 50 meV left. The size correction (after Kumagai and Oba) uses a static permittivity of 10.2 to 12.7 by axis.", "VASP then ran DD-RSH-CAM on four of the defect's structures and on the perfect cell, with the atoms held. Those are the states that were stable in r²SCAN or might become so, and the hybrid hasn't tested any other charge. The valence-band top is the perfect cell's highest level, moved by r²SCAN's step from its k-point to the true top, and the gap of 8.9 eV is DD-RSH-CAM's by our DFT code. DD-RSH-CAM's share of exact exchange falls from 100% at short range to 28% at long range, which is the inverse of the crystal's electronic permittivity, and is half way between at 0.3 Å.", "Each charge's spin was chosen at a k-point that splits degenerate levels, and in PBEsol unless another came close there, so a higher one may be the true one.", "In our tests on nine oxides of Zn, Cd or main-group metals, DD-RSH-CAM's gap was always wider than the measured one, by 0.7 eV on average. So this gap may be too wide, and levels may lie nearer one edge or both than is given.", "The remaining notes are on the crystal's structure and ground state.", "The gap in r²SCAN is typically 20 to 30% too narrow, by our tests."], "caution": "Some of these results are doubtful; see the notes after them.", "structure": {"origin_choice": 2, "cell": {"a": 6.591, "c": 5.793}, "sites": [["Sc", "4a", 0, 0.75, 0.125], ["P", "4b", 0, 0.25, 0.375], ["O", "16h", 0, 0.0698, 0.2065]], "relaxed_in": "r²SCAN", "starting_structure": "a measured one from the Crystallography Open Database"}, "values": {"host_band_gap_eV": 8.87, "stable_charges": null, "transition_levels": [{"charges": "+2/0", "above_valence_band_eV": 4.31, "below_conduction_band_eV": 4.57}, {"charges": "0/-2", "above_valence_band_eV": null, "below_conduction_band_eV": null}]}, "ground_state": {"method": "r²SCAN", "program": "our DFT code", "energy_above_hull_meV_per_atom": 0, "magnetic_order": "none"}, "notes_on_the_results": {"notes": ["As the Fermi level rises through the gap, the defect's charge seems to go from +2 to 0, then −2. (+2/0) lies 4.31 eV above the valence-band top and 4.57 eV below the conduction-band bottom. It takes more than one electron at once (negative U), and there the charge +1 lies 0.45 eV higher. (0/−2) isn't settled: at a charge of −1, a further hole may well be held like the one before it, but this method can't show by how much. Whatever that state's energy, the charges 0 and −2 cross 8.24 eV above the valence-band top and 0.63 eV below the conduction-band bottom. The charge of 0 may not be stable at all, since the state at a charge of −1 may lie lower.", "Counting from the valence-band top, the study from r²SCAN's energies, in HSE06's gap of 6.7 eV, has (+2/0) at 2.85 eV. That puts (+2/0) 3.85 eV below HSE06's conduction-band bottom.", "At a charge of +2, its nearest P (at first 1.54 Å away) moves about 0.85 Å outwards. At a charge of 0, its nearest P (at first 1.54 Å away) moves about 0.15 Å inwards. At a charge of −2, with two unpaired electrons and 83% of the atoms' spin on two Sc, its nearest P (at first 1.54 Å away) moves about 0.2 Å inwards.", "At a charge of −2, DD-RSH-CAM leaves a force of 1.8 eV/Å, net of any in the perfect cell, on an atom, so that state might gain up to some tenths of an eV by relaxing."]}, "run_times": {"this_property": ["Our DFT code, r²SCAN DFPT permittivity and Born charges with their ground state (12 atoms, 72 k-points, further k-points of its own for the field's response): 6 s on 4 vCPUs (AMD EPYC).", "Our DFT code, RPA@r²SCAN dielectric matrix at one q-point with its ground state (12 atoms, 4 k-points, 1,130 empty bands, 150 eV screening cutoff): 18 s on 16 vCPUs (Intel Xeon).", "Our DFT code, DD-RSH-CAM single point (12 atoms, 45 k-points): 11 s on 16 vCPUs (Intel Xeon 6975P-C).", "Our DFT code, DD-RSH-CAM's screened stand-in single point with band energies (12 atoms, 45 k-points, bands at 3 k-points): 22 s on 16 vCPUs (Intel Xeon).", "Our DFT code, r²SCAN single point (12 atoms, 72 k-points): 6 s on 4 vCPUs (Intel Xeon Platinum 8375C).", "Our DFT code, HSE06 single point with band energies (12 atoms, 45 k-points, bands at 3 k-points): 20 s on 16 vCPUs (AMD EPYC).", "Our DFT code, r²SCAN single point with band energies (12 atoms, 192 k-points, bands at 4 k-points): 6 s on 4 vCPUs (AMD EPYC).", "Our DFT code, r²SCAN DFPT Γ-point phonons, permittivity and Born charges with their ground state (12 atoms, 72 k-points, further k-points of its own for the field's response): 12 s on 16 vCPUs (Intel Xeon).", "pydefect, finite-size charge corrections, 15 runs: 2 to 4 s each on 4 vCPUs, summing to 41 s.", "Its runs, timed or not, include those on the perfect crystal, and the semilocal search for the defect's structures."]}}